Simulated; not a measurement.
{"property": "core-level binding energies and their shifts (XPS)", "surface": "bare Ir(111)", "species": "H2S (hydrogen sulfide), after a reaction on the surface. It is split into S (bonded to the surface's Ir) and 2 × H (bonded to the surface's Ir). Within the adsorbate 2 S–H bonds opened.", "structure_from": "r²SCAN+rVV10 in our DFT code relaxed it, after a search with a learned potential. That search was for the whole adsorbate and met this product on the way, so other products may lie lower, and the barrier to it wasn't calculated. In that functional it lies at -3.14 eV from the clean slab and the free adsorbate.", "series": ["Core levels of the products of the adsorption of the hydrides of Si, P, S and Cl on bare Ir(111), changing the element", "Core levels of the products of the adsorption of the hydrides of group 16 on bare Ir(111), changing the element", "Core levels of the products of the adsorption of H2S and the thiols, RSH, on bare Ir(111), changing the group R", "Core levels of the products of the adsorption of H2S on the close-packed faces of bare metals, changing the metal"], "slab": "The slab was cut from the bulk crystal, with 4 atomic layers. The lowest 2 are held at the bulk's places. Here its cell has 64 Ir, S and 2 H in all, on 1.02 nm², which makes 0.98 of the added species per nm².", "definition": "A binding energy is the energy that takes one electron out of that atom's core shell, with the other electrons relaxed and the nuclei held, as in the main line of an X-ray photoelectron spectrum (XPS). It counts from the Fermi level. For a shift from a gas, the clean face's work function is added. A shift is this line less the other, so that a positive one is a higher binding energy. Its initial-state part is the change in the depth of the shell's Kohn–Sham level without a hole, and its final-state part is the rest, which is negative where the hole is better screened. Satellites, multiplets and vibrations are left out.", "method": "Plane-wave PAW DFT in VASP 6.6.1, in r²SCAN, RPBE and PBEsol, all on that one structure, with a cutoff of 450 eV, real-space projectors, Gaussian smearing of 0.15 eV, a shifted 3×3 mesh, and the Coulomb kernel cut off across the vacuum. The PAW files are Ir, S_GW and H. Each energy is the difference of two self-consistent total energies, with and without the hole (ΔSCF). The hole is spherical and has no spin, and the rest of the core is frozen. The runs have no spin. The electron goes to the Fermi level. Our own classical correction, for a charge and its mirror image with the calculated dipole, takes out the repulsion of the hole's periodic images. Charges are Bader's, from critic2, and count the hole's own. They're only a rough guide to a shift, since a hole makes its atom's basin swell, and the border between two atoms of one element moves easily. So a species' gain of Bader electrons overstates what the hole draws from the slab, most of all where its atom is bonded to the surface. A bond here is a distance within about 0.4 Å of the sum of two covalent radii.", "scale": "The calculation gives only differences, so each functional is made to match one measured line of each element, which no shift depends on: S 2p3/2 at 170.2 eV in H2S gas (as given by Jolly, 1980); Ir 4f7/2 at 60.8 eV from the Fermi level in iridium (as given by the X-Ray Data Booklet).", "known_errors": "Our lab check was on faces of metals, clean and with atoms or small molecules. r²SCAN missed 19 measured shifts of the substrate's own top atoms by 0.07 eV on average, or 20% of their mean size (RPBE by 0.06 eV and PBEsol by 0.06 eV), and by 0.1 at most, and had the right sign in 15 of the 15 of 0.2 eV or more. It missed 34 binding energies by 0.20 eV on average, or 0.05% (RPBE by 0.26 eV and PBEsol by 0.27 eV), and by 0.7 at most. In a change of those from one species or surface to another it missed by 0.29 eV, or 23% of the changes' mean size. That met our own marks. On the molecules by which we chose the PAW files, r²SCAN's shifts differed on average from those of all-electron PySCF, whose whole core relaxes, by 0.29 eV for S (6%; 6 molecules; 0.05 eV in the final-state part alone). No all-electron calculation has tested the frozen core of Ir. In tests on Al, Cu or Ru, a line moved by 0.02 eV on average and 0.07 at most with the holes twice as far apart, at the same coverage (6 holes, in PBEsol); by 0.01 eV on average and 0.02 at most with a finer k-mesh (6 holes, in PBEsol); by 0.04 eV on average and 0.14 at most with a cutoff of 600 eV and exact projectors (6 holes, in r²SCAN). At the top of a tall species the holes' distance moved one by 0.11 eV. No thicker slab of a metal was tested. No shift of a surface species from a free molecule was checked against measurements, and such a one also has the error of the face's vacuum level. The lines are for this coverage, and include the field of the species in the other cells. In three PBEsol tests outside metals, a quarter of the coverage moved a line by 0.14 to 0.37 eV, or 14 to 27% of the species' change to the vacuum level. A line also depends on its structure: bonds 0.02 Å shorter moved one molecule's Hf 4f by 0.22 eV.", "substrate": {"about": "Its own lines are of a hole in a supercell of 64 atoms of the bulk crystal, at the slab's calculated lattice. The scales' crystals have lattices of their own, so even a pure metal's line can differ a little from the one that sets its scale.", "binding_energy_eV": {"Ir 4f7/2": {"r²SCAN": 60.81, "RPBE": 60.81, "PBEsol": 60.81}}, "clean_face's_work_function_eV": {"r²SCAN": 5.56, "RPBE": 5.35, "PBEsol": 5.64}, "work_function_with_the_species_in_r²SCAN_eV": 5.35}, "lines": [{"line": "S 2p3/2", "atom": "S1", "which_is": "S, bonded to 3 Ir of the surface", "atoms_like_it_with_itself": 1, "bond_lengths_ang": {"surface Ir": [2.27, 2.29, 2.29]}, "height_over_the_clean_face's_outermost_heavy_atom_ang": 1.7, "binding_energy_eV": {"r²SCAN": 162.09, "RPBE": 162.17, "PBEsol": 162.26}, "shifts": [{"from": "free H2S's S bonded to 2 H", "eV": {"r²SCAN": -2.55, "RPBE": -2.68, "PBEsol": -2.29}, "initial-state_part_in_r²SCAN_eV": 2.14, "final-state_part_in_r²SCAN_eV": -4.69}], "in_r²SCAN": {"bader_charge_without_and_with_the_hole_e": [-0.19, -0.29], "species'_gain_of_bader_electrons_with_the_hole": 1.09, "correction_for_the_hole's_images_already_included_eV": 0.0}}, {"line": "Ir 4f7/2", "atom": "Ir2", "which_is": "surface Ir bonded to H and 9 Ir, and to S of the species", "atoms_like_it_with_itself": 2, "bond_lengths_ang": {"H": [1.84], "Ir": "2.72 to 2.77", "species S": [2.29]}, "height_over_the_clean_face's_outermost_heavy_atom_ang": 0.1, "binding_energy_eV": {"r²SCAN": 60.61, "RPBE": 60.61, "PBEsol": 60.61}, "shifts": [{"from": "the substrate's own line", "eV": {"r²SCAN": -0.2, "RPBE": -0.2, "PBEsol": -0.2}, "initial-state_part_in_r²SCAN_eV": -0.29, "final-state_part_in_r²SCAN_eV": 0.09}], "in_r²SCAN": {"bader_charge_without_and_with_the_hole_e": [0.05, -0.1], "correction_for_the_hole's_images_already_included_eV": 0.0}}, {"line": "Ir 4f7/2", "atom": "Ir3", "which_is": "surface Ir bonded to H and 9 Ir", "atoms_like_it_with_itself": 4, "bond_lengths_ang": {"H": [1.91], "Ir": "2.66 to 2.77"}, "height_over_the_clean_face's_outermost_heavy_atom_ang": 0.0, "binding_energy_eV": {"r²SCAN": 60.35, "RPBE": 60.36, "PBEsol": 60.36}, "shifts": [{"from": "the substrate's own line", "eV": {"r²SCAN": -0.46, "RPBE": -0.45, "PBEsol": -0.44}, "initial-state_part_in_r²SCAN_eV": -0.46, "final-state_part_in_r²SCAN_eV": 0.0}], "in_r²SCAN": {"bader_charge_without_and_with_the_hole_e": [-0.03, -0.18], "correction_for_the_hole's_images_already_included_eV": 0.0}}, {"line": "Ir 4f7/2", "atom": "Ir4", "which_is": "surface Ir bonded to 9 Ir, and to S of the species", "atoms_like_it_with_itself": 1, "bond_lengths_ang": {"Ir": "2.67 to 2.78", "species S": [2.27]}, "height_over_the_clean_face's_outermost_heavy_atom_ang": 0.1, "binding_energy_eV": {"r²SCAN": 60.62, "RPBE": 60.61, "PBEsol": 60.61}, "shifts": [{"from": "the substrate's own line", "eV": {"r²SCAN": -0.19, "RPBE": -0.2, "PBEsol": -0.19}, "initial-state_part_in_r²SCAN_eV": -0.28, "final-state_part_in_r²SCAN_eV": 0.09}], "in_r²SCAN": {"bader_charge_without_and_with_the_hole_e": [0.01, -0.15], "correction_for_the_hole's_images_already_included_eV": 0.0}}], "agreement_of_the_functionals": {"shifts_whose_sign_they_agree_on": 4, "shifts_whose_sign_they_disagree_on": 0, "their_mean_span": "0.10 eV, or 12% of the shifts' mean size"}, "clean_face's_top_atoms'_binding_energies_in_r²SCAN_eV": ["Ir bonded to 9 Ir, 0.0 Å deep: 60.34", "Ir bonded to 12 Ir, 2.2 Å deep: 60.96"], "structure": {"about": "In Å, with z along the outward normal. The atoms with lines are numbered, and the rest of the species and the slab's nearest atoms follow.", "cell_ang": [[10.844, 0.0, 0.0], [-5.422, 9.391, 0.0], [0.0, 0.0, 19.0]], "atoms": ["S1 0.00 0.00 0.00", "Ir2 -1.42 -0.75 -1.64", "Ir3 6.67 -0.73 -1.73", "Ir4 1.34 -0.77 -1.67", "H -2.78 -1.54 -0.69", "Ir -0.06 1.60 -1.64", "Ir 4.01 -0.75 -1.75", "Ir 5.36 0.03 -3.92", "Ir 2.66 -3.10 -1.75", "Ir 5.36 1.61 -1.76", "Ir 6.72 -2.31 -3.92", "Ir 5.35 -3.09 -1.75", "Ir 8.09 0.03 -3.91", "Ir 1.29 -2.30 -3.92", "Ir 2.64 0.03 -3.92", "Ir 8.02 1.63 -1.75", "Ir -2.78 -3.13 -1.73", "Ir -1.41 -2.30 -3.91", "Ir 2.70 1.61 -1.76", "Ir -0.04 -3.15 -1.76", "Ir -0.06 0.04 -3.92", "H -0.06 3.18 -0.69"]}, "run_times": ["the ground state of a slab in VASP, in PBEsol and then RPBE and then r²SCAN (67 atoms): 1,097 s on 16 vCPUs (Intel Xeon).", "a core hole of a slab in VASP, in PBEsol and then RPBE and then r²SCAN, 4 runs (67 atoms): 1,761 to 3,248 s each on 16 vCPUs (AMD EPYC, Intel Xeon)."]}